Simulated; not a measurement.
{"formula": "CsFe(SO4)2", "space_group": "P-3m1", "property": "orbital make-up of the electronic states", "method": {"name": "r²SCAN+U (U = 2.5 eV on Fe), with Löwdin's projections of the states", "program": "our DFT code", "known_error": "In our tests on eleven compounds of Cr to Ni, VASP's U, which acts on other orbitals than our DFT code's, gave the d states 1 to 9 points more of the valence edge, in one made the lowest empty state another band's, and moved the d states' centre up by up to 0.4 eV and the anion's p down by up to 0.6 in the five where those were compared, while another choice of orbitals often changes a share by 10 to 60% of itself."}, "notes": ["Our DFT code projects the states on free atoms' orbitals, made orthogonal by Löwdin's method, and our own script averages over energy, so counts and shares are approximate.", "A shell's centre is the mean energy of the middle 80% of its filled states, over all its element's atoms, and its marks are the means around their 10% and 90% points. Its count includes its share of the bonds, so a formally empty shell has one too.", "What a shell has below the lowest energy that is counted, as in the 2s bands of N, O and F, is left out, so its count can be short.", "Energies are from the valence-band top, and states are counted down to −12 eV, or −17 for Cs 5p. A shell may have gaps between its marks, so its centre is a mean and needn't be a level. Weight in a distant band can pull a mark far out, and the centre too.", "The U lowers the filled states of the shell that it acts on and raises the empty ones, so these figures depend on its size.", "The shares of the highest filled and the lowest empty state are means over any states that are degenerate with them. Those within 0.3 eV can differ, since a flatter band nearby can outweigh that state.", "The rest of the states lies in shells that aren't named, such as most elements' outer s, or in no orbital, as between the atoms. Most metals' empty p shells aren't projected on, so their neighbours' counts and shares take in part of that weight.", "The empty d shell of Cs isn't projected on, so the other atoms' shares take in part of that weight.", "These states are calculated without spin–orbit coupling, which would split Cs 5p.", "The remaining notes are on the crystal's structure and ground state.", "In our tests on oxides, the gap in r²SCAN with a U missed measured ones by 0.5 eV on average, and was about as often too wide as too narrow.", "r²SCAN+U can choose the wrong magnetic order, or give one to a crystal that really has none."], "caution": "The crystal's structure or ground state is in some doubt; see the notes after the results.", "structure": {"cell": {"a": 5.165, "c": 8.5}, "sites": [["Cs", "1a", 0, 0, 0], ["Fe", "1b", 0, 0, 0.5], ["S", "2d", "1/3", "2/3", 0.3003], ["O", "2d", "1/3", "2/3", 0.1296], ["O", "6i", 0.1775, 0.8225, 0.3588]], "relaxed_in": "r²SCAN+U (U = 2.5 eV on Fe)", "starting_structure": "a calculated one from the Materials Cloud three-dimensional crystals database, as copied in the data set Massive Atomic Diversity"}, "values": {"filled_shells": {"Cs 5p": {"electrons_per_atom": 6.0, "centre_eV": -5.34, "lower_mark_eV": -5.8, "upper_mark_eV": -4.3}, "Fe 3d": {"electrons_per_atom": 5.6, "centre_eV": -6.1, "lower_mark_eV": -8.7, "upper_mark_eV": -2.3}, "S 3p": {"electrons_per_atom": 1.2, "centre_eV": -6.1, "lower_mark_eV": -8.0, "upper_mark_eV": -3.0}, "O 2p": {"electrons_per_atom": 5.0, "centre_eV": -2.9, "lower_mark_eV": -7.6, "upper_mark_eV": -0.3}}, "shares_within_0.3_eV_of_the_valence_band_top_percent": {"O 2p": 98, "Fe 3d": 1, "the rest": 1}, "shares_within_0.3_eV_of_the_conduction_band_bottom_percent": {"Fe 3d": 88, "O 2p": 10, "S 3p": 1, "the rest": 1}, "shares_of_the_highest_filled_state_percent": {"O 2p": 99, "Fe 3d": 1, "the rest": 1}, "shares_of_the_lowest_empty_state_percent": {"Fe 3d": 92, "O 2p": 5, "S 3p": 1, "the rest": 2}}, "ground_state": {"method": "r²SCAN+U", "program": "our DFT code", "energy_above_hull_meV_per_atom": 28, "magnetic_order": "antiferromagnetic"}, "notes_on_the_results": {"notes": ["The highest energy at which Cs 5p holds most of the states is −5.02 eV, and the next band begins 0.45 eV above that.", "The remaining notes are on the crystal's structure and ground state.", "The crystal lies 28 meV per atom above another structure of this formula, one from the Materials Project in space group P-3.", "A non-collinear magnetic order, of which none was calculated, is likely to be lower."]}, "run_times": {"this_property": ["Our DFT code, r²SCAN+U single point with density of states (24 atoms, 45 k-points, 539-point k-mesh for the density of states, spin-polarised): 82 s on 16 vCPUs (AMD EPYC)."]}}